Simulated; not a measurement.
{"formula": "Ag2GeS3", "space_group": "Imm2", "property": "spin–orbit splittings at the band edges", "method": {"name": "r²SCAN with spin–orbit coupling", "program": "dft", "known_error": "In our tests on 11 semiconductors with no atom heavier than tellurium, r²SCAN's split-off energies were typically 5% under the measured ones (in Carrier and Wei, arXiv:cond-mat/0403409), while its gaps are usually too narrow, and its spin splittings have had only one test against measurement (Sakano et al., arXiv:1205.3005)."}, "notes": ["The bands, and so the gap, were made self-consistent with spin–orbit coupling, with no atom moved.", "Coordinates of k are in the reciprocal axes of the conventional cell.", "The remaining notes are on the crystal's structure and ground state.", "r²SCAN puts Cu's and Ag's filled d levels too high, so such a compound's gap is typically 0.6 to 1.1 eV too narrow, and can close."], "caution": "Some of these results are doubtful; see the notes after them.", "structure": {"cell": {"a": 3.761, "b": 11.754, "c": 6.039}, "sites": [["Ag", "4d", 0, 0.342, 0], ["Ge", "2a", 0, 0, 0.028], ["S", "2b", 0, 0.5, 0.2902], ["S", "4d", 0, 0.1575, 0.2161]], "relaxed_in": "r²SCAN", "starting_structure": "a calculated one from the Alexandria database"}, "values": {"r²SCAN_gap_without_the_coupling_eV": 0.15, "r²SCAN_gap_with_the_coupling_eV": 0.15, "valence_top_at": "zone-boundary point k = (0, 1, 0)", "conduction_bottom_at": "Γ", "valence_spin_splitting_meV": 0, "valence_spin_splitting_coefficient_α_eV_Å": 0.13, "conduction_spin_splitting_meV": 5, "conduction_spin_splitting_coefficient_α_eV_Å": 0.61}, "measured": ["Measured on Ag2GeS3 (Cmc21): band gap 1.98 eV (optical absorption edge)."], "ground_state": {"method": "r²SCAN", "program": "dft", "energy_above_hull_meV_per_atom": 28, "magnetic_order": "none"}, "notes_on_the_results": {"notes": ["r²SCAN's gap with the coupling, 0.15 eV, is well under HSE06's with spin–orbit coupling, 0.79, which can make the spin splittings many times too large.", "Without the coupling, neither edge is a threefold level that lies clear of the other bands, so no split-off energy is given.", "Spins at the valence edge: the band's two branches lie within 1 meV of each other. Near the zone-boundary point k = (0, 1, 0) they part by 2αk, with a linear coefficient α of 0.13 eV Å along [1 0 0] and next to nothing across it. The spins keep mostly to one axis, along [0 1 0]. Their component along it makes up 97% of their squared length, with each direction of k weighted by its splitting squared. Rashba's pattern makes up 32% of the spins' squared length, with the same weights.", "Spins at the conduction edge: the band's two branches lie 5.3 meV apart. The edge lies 0.005 Å⁻¹ from Γ, where time reversal makes them meet, and 1.5 meV lower than the band there. Near Γ they part by 2αk, with a linear coefficient α of 0.61 eV Å along [1 0 0], 0.13 along [0 1 0], and next to nothing at right angles to both. The spins keep mostly to one axis, along [0 1 0]. Their component along it makes up 96% of their squared length, with each direction of k weighted by its splitting squared. Rashba's pattern makes up 30% of the spins' squared length, with the same weights.", "The remaining notes are on the crystal's structure and ground state.", "The crystal lies 28 meV per atom above another structure of this formula, one from our own calculations in space group Cc.", "Another structure of this formula, one from the Materials Project in space group Cmc2_1, lies 22 meV per atom below the crystal."]}, "run_times": {"this_property": ["r²SCAN+SOC single point with band energies (6 atoms, 120 k-points, with a search for the band edges over many further k-points): 12 s on 16 vCPUs (AMD EPYC)."]}}